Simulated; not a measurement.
{"what": "Modifying a surface, as before an etch: added F, on bare Cu(111)", "coverage": "3 F atoms in the cell, which is 4.6 per nm², or 1/4 for each (1×1) cell of the unreconstructed face", "series": "The coverage changes, through 1, 3, 4, 6, 9, 12 and 18 in the cell.", "method": "Plane-wave PAW DFT in our DFT code, with a smooth cutoff centred on 570 eV, a shifted 4×4 mesh, a dipole correction, and Gaussian smearing of 0.2 eV, extrapolated to zero. Slabs and gases were relaxed in r²SCAN+rVV10. RPBE and rev-vdW-DF2 are single points on the r²SCAN+rVV10 structures and lattice, and of those only rev-vdW-DF2 has dispersion. The cell keeps the untreated lattice, so a modified layer can be strained. Energies have no zero-point, thermal or spin–orbit terms, and none is a barrier. Each slab's energy had a search for lower electronic states, spin-polarised ones included. Each gas is the lowest of a few shapes, in each functional's own lowest spin, which needn't be the measured ground state.", "starting_surface": "Cu₆₀, over 65.9 Å². The slab was cut from the bulk crystal, with 5 atomic layers. The lowest 2 are held at the bulk's places.", "search": "Basin hopping with short anneals, on the learned potentials PET-MAD-XS and PET-MAD-S (1.6), which have no spin, tried 8,307 structures, with the added atoms on the surface, in its bonds and beneath it. The lowest structures with other added elements were also tried here, first on a learned potential. The structure shown was missed by this coverage's own search, and made from the lowest with another element in the added one's place. The surface's own atoms could move, but none was added or lost. A structure didn't count if a molecule had come off, if two like added atoms had bonded, if one lay among the held atoms, or if it stood over 6 Å above the starting top. DFT calculated 17 of them and relaxed 13, with PET-MAD-S choosing the optimiser's steps. DFT ranked them without spin, apart from the few that had a search for lower states, and then tried 2 of the others again with spin. The lowest in this cell needn't be the real surface's form, nor one that it can reach.", "known_errors": "This kind's check against measurements passed for structures, and missed for energies and levels. In r²SCAN+rVV10, 25 bond lengths of adatoms on metals, Si and Ge were off by a mean 1.3% (0.03 Å), and the commonest site was right in all 30 layers, though for I on Ni(100) the lowest structure was a rebuilt one, and not the measured overlayer. It overbound H, O, Cl and I on metals by a mean 12% of the bond to the free atom (0.41 eV in 14 cases, against a mark of 8%), and by 28% in the four with a halogen. On those 14, rev-vdW-DF2 erred by 12% and RPBE by 5%. They take the lowest calculated coverage, which can be below the measured one. In r²SCAN+rVV10, eight changes of a work function, ionisation energy or electron affinity were off by a mean 38% (0.51 eV, against a mark of 25%), and 11 of 12 measured signs were right. The largest error was 87% (2.6 eV), for O on diamond, where the search found a rebuilt layer that the real surface needn't have. Against nine measured enthalpies of reactions among main-group gases, the bare electronic energies were off by a mean 2% (0.16 eV) in r²SCAN+rVV10, 8% in RPBE, 5% in rev-vdW-DF2 and 2% in HSE06. Against four of tungsten's fluorides, which also lack spin–orbit coupling, r²SCAN+rVV10 overbound by a mean 7% (0.9 eV). Removal energies haven't been checked against measurements, and aren't etch rates. They can jump by several eV between coverages, with how well the hole heals. Of about 1,600 whose remaining atoms another calculation also reached, a fifth were over 10% lower with the rest in its lowest known form. RPBE's removal energies can be far below the others'. In one test each on Si, TiN and HfO₂, relaxing the slabs in RPBE at its own volume raised them by 1, 5 and 19% (up to 0.65 eV), which closed under a fifth of that difference. A second search, twice as hard and from another seed, ended over 0.05 eV a cell above or below the first in 3 of 78 plain overlayers, and in 33 of 76 rebuilt layers. Those 33 differed by a median 3% of the mean reaction energy (0.04 eV), and four by over 10%. On the same structures and one k-point, VASP differed from our DFT code by a mean 0.7% in both 173 reaction energies (0.01 eV) and 100 removal energies (0.03 eV).", "lowest_structure_in_r²SCAN+rVV10": "The added atoms lie on the surface, and break none of its back bonds.", "reaction_energies_eV (negative is downhill)": [{"reaction": "1/2 F₂(g) → F(surface)", "mean_from_the_starting_surface": {"r²SCAN+rVV10": -3.19, "RPBE": -2.43, "rev-vdW-DF2": -2.8}, "methods_on_its_sign": "they agree", "mean_from_1_to_3_in_the_cell": {"r²SCAN+rVV10": -3.19, "RPBE": -2.43, "rev-vdW-DF2": -2.8}}, {"reaction": "F(g) → F(surface)", "mean_from_the_starting_surface": {"r²SCAN+rVV10": -4.05, "RPBE": -3.41, "rev-vdW-DF2": -3.98}, "methods_on_its_sign": "they agree"}, {"reaction": "HF(g) → F(surface) + 1/2 H₂(g)", "mean_from_the_starting_surface": {"r²SCAN+rVV10": -0.38, "RPBE": 0.27, "rev-vdW-DF2": -0.09}, "methods_on_its_sign": "they disagree, though the two with dispersion agree"}], "taking_off_an_atom": {"about": "The energy to take one atom of the surface into the gas, alone or with ligands from within 5 Å. PET-MAD-S ranked up to 12 unlike atoms that have enough within that reach, mostly with only their own and the nearest others, and DFT relaxed what the easiest of those left behind. That had no further search, so each value is an upper bound on its reaction's energy in this cell. A lone atom was taken from a modified site. Bonds and moves are net changes, since a like atom can drop into the hole. Only these products were tried.", "from_this_surface": [{"leaves_as": "Cu(g)", "its_unpaired_electrons_in_r²SCAN+rVV10": 1, "energy_eV": {"r²SCAN+rVV10": 4.61, "RPBE": 3.13, "rev-vdW-DF2": 3.9}, "methods_on_the_sign": "they agree", "bonds_cut": {"Cu–Cu": 9, "Cu–F": 1}, "atoms_tried": 2, "largest_move_of_the_rest_Å": 0.18}, {"leaves_as": "CuF(g)", "its_unpaired_electrons_in_r²SCAN+rVV10": 0, "energy_eV": {"r²SCAN+rVV10": 4.54, "RPBE": 2.7, "rev-vdW-DF2": 3.66}, "methods_on_the_sign": "they agree", "bonds_cut": {"Cu–Cu": 9, "Cu–F": 2}, "its_ligands": "It had 1 of its 1 ligand already.", "atoms_tried": 3, "largest_move_of_the_rest_Å": 0.21}, {"leaves_as": "CuF₂(g)", "its_unpaired_electrons_in_r²SCAN+rVV10": 1, "energy_eV": {"r²SCAN+rVV10": 4.68, "RPBE": 2.64, "rev-vdW-DF2": 3.86}, "methods_on_the_sign": "they agree", "bonds_cut": {"Cu–Cu": 9, "Cu–F": 5}, "its_ligands": "It had 1 of its 2 ligands, and took 1 from other atoms.", "atoms_tried": 3, "largest_move_of_the_rest_Å": 0.08, "with_the_rest_in_its_lowest_known_form": {"about": "Another calculation reached a lower structure of the remaining atoms, by taking Cu off the surface with added F (1 in the cell). Getting there from this one may take several hops, which weren't calculated.", "energy_eV": {"r²SCAN+rVV10": 4.47, "RPBE": 2.36, "rev-vdW-DF2": 3.62}}}], "from_the_starting_surface": [{"leaves_as": "Cu(g)", "its_unpaired_electrons_in_r²SCAN+rVV10": 1, "energy_eV": {"r²SCAN+rVV10": 5.08, "RPBE": 3.77, "rev-vdW-DF2": 4.41}, "methods_on_the_sign": "they agree", "bonds_cut": {"Cu–Cu": 9}, "atoms_tried": 1, "largest_move_of_the_rest_Å": 0.04}]}, "the_modified_layer": {"about": "All in r²SCAN+rVV10, as means over each group. For the surface's own atoms, two numbers are the values before and after the modification. Bonds are judged by distance. A back bond joins two of the starting surface's atoms, other than H and terminal groups, and counts as broken once it's 25% longer or another atom has gone into it. ICOHP (more negative for a stronger covalent bond, and not a bond energy) and the bond order ICOBI come from our DFT code's own, still provisional projection, and compare only between bonds of the same elements. Bader's charges are left out where their basins are in doubt. Löwdin's depend on the projection, and show only trends.", "added_atoms": [{"atoms": "3 F, bonded to 3 Cu, in an fcc hollow", "height_over_those_Å": 1.4, "Bader_charge_e": -0.71, "Löwdin_charge_e": -0.66, "F–Cu": {"length_Å": 2.051, "ICOHP_eV": -1.06, "ICOBI": 0.11}}], "lowest_and_highest_added_atom_over_the_starting_top_Å": [1.39, 1.39], "mean_distance_to_the_nearest_like_added_atom_Å": {"F": 4.36}, "the_surface's_atoms": [{"atoms": "9 Cu, bonded to 1 F of the added atoms", "rise_Å": -0.01, "Bader_charge_e": [-0.03, 0.2], "change_of_Löwdin_charge_e": 0.18, "back_bonds_an_atom": {"before": 9.0, "kept": 9.0}, "kept_back_bonds": {"to": "Cu", "length_Å": [2.513, 2.518], "ICOHP_eV": [-0.86, -0.79], "ICOBI": [0.123, 0.114]}}], "broken_back_bonds_in_the_cell": 0}, "levels_eV": {"work_function_before_and_after": {"r²SCAN+rVV10": [4.95, 5.61], "RPBE": [4.66, 5.32], "rev-vdW-DF2": [5.06, 5.75]}, "its_change": {"r²SCAN+rVV10": 0.67, "RPBE": 0.66, "rev-vdW-DF2": 0.69}}, "other_structures": {"others_that_r²SCAN+rVV10_relaxed_to_within_0.01_to_0.2_eV_a_cell": 10, "some_with_other_sites_or_bonds (which needn't be the next lowest)": [{"r²SCAN+rVV10_energy_above_this_one_eV_a_cell": 0.04, "added_atoms": "2 F bonded to 3 Cu, in an fcc hollow; 1 F bonded to 3 Cu, in an hcp hollow. Broken bonds of the surface's own: 0."}, {"r²SCAN+rVV10_energy_above_this_one_eV_a_cell": 0.07, "added_atoms": "2 F bonded to 3 Cu, in an hcp hollow; 1 F bonded to 3 Cu, in an fcc hollow. Broken bonds of the surface's own: 0."}, {"r²SCAN+rVV10_energy_above_this_one_eV_a_cell": 0.2, "added_atoms": "3 F bonded to 3 Cu. Broken bonds of the surface's own: 20. New ones: 20."}]}, "structure": {"about": "Relaxed in r²SCAN+rVV10, in Cartesian Å, and without its 36 deepest atoms.", "cell": [[8.721, 0.0, 0.0], [-4.36, 7.553, 0.0], [0.0, 0.0, 28.0]], "added": ["F 0.00 2.51 11.59", "F 2.17 6.29 11.59", "F 4.36 2.52 11.59"], "others": ["Cu 3.71 6.29 10.21", "Cu -0.77 3.84 10.21", "Cu 3.59 1.19 10.21", "Cu 1.42 5.01 10.18", "Cu 7.99 1.22 10.18", "Cu 1.48 2.50 10.18", "Cu 5.78 0.02 10.18", "Cu 3.63 3.81 10.18", "Cu 5.84 2.53 10.18", "Cu -2.90 7.53 10.13", "Cu -0.75 6.29 10.13", "Cu -2.90 5.05 10.13", "Cu 2.91 5.02 8.17", "Cu 7.25 2.51 8.17", "Cu 0.73 3.78 8.17", "Cu 7.27 0.00 8.17", "Cu 2.89 2.51 8.17", "Cu 5.09 1.24 8.17", "Cu 5.06 6.29 8.14", "Cu -1.45 5.01 8.14", "Cu 2.92 0.01 8.14", "Cu 0.72 1.26 8.13", "Cu 0.73 6.29 8.13", "Cu 5.08 3.76 8.13"]}, "run_times": ["r²SCAN+rVV10 relaxation of the starting surface in our DFT code, with other functionals' single points (60 atoms): 831 s on 16 vCPUs (AMD EPYC).", "r²SCAN+rVV10 relaxations of a gas in our DFT code, with other functionals' single points, 7 runs (1 to 3 atoms): 29 to 1,851 s each on 8 vCPUs (AMD EPYC, Intel Xeon).", "relaxations with the treatment undone, on the learned potential PET-MAD-S (1.6): 25 s on 32 vCPUs (Intel Xeon 6975P-C).", "r²SCAN+rVV10 relaxations of the surfaces that products leave behind, in our DFT code, with other functionals' single points, 2 runs (59 to 62 atoms): 465 to 2,613 s each on 32 vCPUs (AMD EPYC, Intel Xeon 6975P-C).", "basin hopping on the learned potentials PET-MAD-XS and PET-MAD-S (1.6), 2 runs (63 atoms): 412 to 830 s each on 16 vCPUs (AMD EPYC, Intel Xeon).", "r²SCAN+rVV10 relaxations of a coverage's candidates in our DFT code, with other functionals' single points, 3 runs (63 atoms): 595 to 2,482 s each on 32 vCPUs (AMD EPYC, Intel Xeon).", "relaxations with a learned potential, and not DFT (63 atoms): 1 s on one shared H100."]}